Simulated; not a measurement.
{"formula": "PtS2", "space_group": "P-3m1", "property": "relaxed structure and ground state", "method": {"name": "SCAN", "program": "VASP 6.6.1", "in_general": "The crystal is relaxed with density functional theory in VASP, a plane-wave PAW code, using SCAN, a meta-GGA functional, with spin. DFT starts from a learned potential's guess (PET-MAD or PET-OMat) where that lies near the starting structure, and from the starting structure too where the guess goes far. A few collinear magnetic orders are tried wherever a moment survives, and the relaxation keeps the starting symmetry unless such an order lowers it. All this is at 0 K, for perfectly ordered crystals, without zero-point energy, spin–orbit coupling, a Hubbard U or long-range dispersion forces. VASP gives the energies, forces and stresses, and our own optimiser moves the atoms and the cell, with the stress corrected for the finite cutoff."}, "structure": {"cell": {"a": 3.529, "c": 5.549}, "sites": [["Pt", "1a", 0, 0, 0], ["S", "2d", "1/3", "2/3", 0.2214]], "relaxed_in": "SCAN", "starting_structure": "a measured one from the Crystallography Open Database", "before_relaxation": {"space_group": "P-3m1", "cell": {"a": 3.537, "c": 5.019}, "sites": [["Pt", "1a", 0, 0, 0], ["S", "2d", "1/3", "2/3", 0.25]]}}, "values": {"volume_Å3_per_atom": 19.95, "density_g_per_cm3": 7.19, "formation_energy_eV_per_atom": -0.533, "band_gap_eV": 1.33, "least_direct_gap_eV": 1.49, "magnetic_order": "none"}, "measured": ["Measured at an unlisted temperature: a = 3.537 Å and c = 5.019 Å (Zeitschrift für Physikalische Chemie, Abteilung B: Chemie der Elementarprozesse, Aufbau der Materie 2, 349, 1929; COD 1541044). Cells that old were often given in kX units, and so may be 0.2% too short. The relaxed volume is 10.1% larger. In the measured cell, the relaxed fractional coordinates put every atom within 0.15 Å of its measured place."], "notes_on_the_results": {"notes": ["Relaxed PtS₂: space group P-3m1, 3 atoms in the primitive cell, 19.95 Å³ per atom, 7.19 g/cm³", "Neighbours: Pt has 6 S at 2.38 Å [PtS₆ octahedron, angles 84 to 96°]. S has 3 Pt at 2.38 Å. The shortest Pt–Pt distance is 3.53 Å.", "The strongest bonds, judged by their lengths, form layers, and the shortest contact between those is S–S at 3.70 Å.", "Formation energy: −0.533 eV per atom, from fcc Pt (space group Fm-3m, ferromagnetic in SCAN, unlike the real metal) and orthorhombic S₈ (space group Fddd).", "Magnetism: no moments survive from a start with parallel spins.", "Band gap (SCAN): 1.33 eV, indirect, from a point near k = (0, 0.17, 0.18) to a point near k = (0.01, 0.26, 0.32). At their nearest, the two edges' k-points lie 0.25 Å⁻¹ apart. The least direct gap is 1.49 eV, at a point near k = (0, 0.25, 0.28). Here k is in the reciprocal axes of the conventional cell."]}, "run_times": {"this_calculation": ["VASP, SCAN single point (3 atoms, 100 k-points, spin-polarised, light settings): 22 s on 4 vCPUs (AMD EPYC).", "The learned potential PET-OMat, finite-difference Hessian to precondition DFT's relaxation, 2 runs (3 atoms): 8 to 12 s each on 4 vCPUs.", "VASP, SCAN relaxation, 2 runs (3 atoms): 64 s (100 k-points, 4 steps) and 6.7 min (450 k-points, 12 steps) on 4 vCPUs (AMD EPYC).", "VASP, SCAN single point with band energies (3 atoms, 196 k-points, bands at 223 k-points): 1.8 min on 4 vCPUs (Intel Xeon).", "Together these used 41 vCPU-minutes."]}}